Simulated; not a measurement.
{"formula": "CdMnBr4", "space_group": "R-3m", "property": "magnetic ordering temperature, exchange couplings and magnons", "method": {"name": "r²SCAN+U+rVV10 (U = 1.7 eV on Mn) fit to collinear orders' energies, with a classical Monte Carlo", "program": "The DFT code and UppASD 6.0.2", "known_error": "On oxides and fluorides with a U it was mostly too low, and came within a quarter of the measured ordering temperature for 7 of 9 in our first test but only 1 of 11 in a second, where it gave 0.1 to 2 times the measured one, and it was far too high for a ferromagnetic iodide."}, "notes": ["These values belong to the calculated collinear order, which may well not be the real one, and another order would have others.", "The couplings are from the energies of collinear orders, with the relaxed crystal held. 14 runs were made, in cells of up to 24 atoms. The k-meshes have 15 to 49 points.", "The Curie–Weiss temperature is much rougher than an ordering temperature, and can have the wrong sign where couplings compete.", "A coupling's neighbours are the number of such pairs that an atom of its first site has, on average.", "With the same couplings, quantum spins S would have mean-field and Curie–Weiss temperatures (S + 1)/S times as large as these classical ones.", "With a U the couplings and magnons may still be too strong. Classical spins order too low, which can hide that in the temperature.", "The remaining notes are on the crystal's structure and ground state.", "In our tests on five chlorides and bromides, the gap in r²SCAN with a U was up to 1.5 eV too narrow.", "r²SCAN+U+rVV10 can choose the wrong magnetic order, or give one to a crystal that really has none."], "caution": "Some of these results are doubtful; see the notes after them.", "values": {"curie_temperature_K": null, "mean_field_temperature_K": 15, "curie_weiss_temperature_K": 15, "model_keeps_the_order": true, "magnon_bandwidth_meV": 2.7, "mean_spins_with_what_they_induce_μB": {"Mn": 5.0}, "chief_couplings": [{"pair": "Mn–Mn", "distance_Å": 3.92, "neighbours": 6, "J_meV": 0.88}, {"pair": "Mn–Mn", "distance_Å": 6.79, "neighbours": 6, "J_meV": -0.03}, {"pair": "Mn–Mn", "distance_Å": 7.84, "neighbours": 6, "J_meV": -0.2}]}, "structure": {"cell": {"a": 3.92, "c": 37.673}, "sites": [["Cd", "3a", 0, 0, 0], ["Mn", "3b", 0, 0, 0.5], ["Br", "6c", 0, 0, 0.2063], ["Br", "6c", 0, 0, 0.3757]], "relaxed_in": "r²SCAN+U+rVV10 (U = 1.7 eV on Mn)", "starting_structure": "a calculated one, made by putting other elements into a structure from the Materials Project or the Crystallography Open Database and relaxing it with the learned potential PET-OMat"}, "ground_state": {"method": "r²SCAN+U+rVV10", "program": "dft", "energy_above_hull_meV_per_atom": 3, "magnetic_order": "ferromagnetic", "kind_of_order_is_decided_in_this_method": false}, "notes_on_the_results": {"notes": ["They are fitted to E = −Σ J e·e over pairs of unit vectors, so a positive J favours parallel spins. There are 4 couplings, out to 12.8 Å, which take in those of longer bonds. Of the couplings, 1 is too small to tell from none, and taken as none. The fit misses the energies by 0.02 meV per spin, where those energies span 3.4 meV per spin.", "All of one atom's couplings add up to: Mn +3.88 meV.", "This order isn't quite stable in the model, but cooling it in UppASD finds nothing that is lower by a thousandth of its energy.", "In a classical Monte Carlo (UppASD) it orders at 0.54 K, against 15 K in mean field. In two directions or three the order has next to no stiffness against a slow twist, since its couplings are weak there, or cancel. The Monte Carlo's figure then rests on what little holds the order together, and on the shape of the sample that was simulated, so it isn't given as a value. Whether and where the real crystal orders would also depend on quantum fluctuations and on the anisotropy, which is left out.", "The magnons are from linear spin-wave theory without anisotropy, and the long waves depend too much on distant couplings to be settled.", "The remaining notes are on the crystal's structure and ground state.", "The magnetic order is undecided, since the lowest states are too close to rank with confidence.", "The gap depends on the order: in r²SCAN+U+rVV10 and on the same k-points, another state, with opposed spins and no net moment, has a gap that is 0.07 eV wider."]}, "run_times": {"this_property": ["r²SCAN+U+rVV10 single point, 6 runs (12 atoms, spin-polarised): from 13 s (30 k-points) to 17 s (36 k-points) on 4 vCPUs (Intel Xeon), summing to 89 s.", "r²SCAN+U+rVV10 single point, 8 runs (24 atoms, spin-polarised): from 10 s (18 k-points) to 18 s (20 k-points) on 16 vCPUs (Intel Xeon), summing to 1.8 min.", "UppASD, classical Heisenberg Monte Carlo temperature scan with the model's ground state and spin waves (1 spin and 9 couplings per cell, supercells of some thousands of spins): 51 s on 16 vCPUs (AMD EPYC).", "Together these used 48 vCPU-minutes."]}}